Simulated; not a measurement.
{"formula": "NiAgAl2", "space_group": "P4/mmm", "property": "plasma frequency and Fermi velocity", "method": {"name": "r²SCAN", "program": "The DFT code and BoltzTraP2 26.3.1", "known_error": "In our tests on 28 metals, its plasma frequencies missed the measured ones by 13% in the median and were mostly too high, most of all in the magnets Fe and FeSn, at 1.7 and 2.6 times the measured."}, "notes": ["BoltzTraP2 interpolated the bands from 324 irreducible k-points. The sums over the Fermi surface are at 300 K, without spin–orbit coupling. The plasma frequency is Drude's, unscreened. All electrons are taken to have one mean free path λ, which isn't calculated. Correlations that make electrons heavier are left out."], "values": {"plasma_frequency_eV": 7.18, "rms_fermi_velocity_1e5_m_per_s": 10.9, "resistivity_times_mean_free_path_1e-16_ohm_m2": 10.6, "lowest_plasma_frequency_eV": 7.03, "highest_plasma_frequency_eV": 7.47, "resistivity_times_mean_free_path_along_best_axis_1e-16_ohm_m2": 10.5, "resistivity_times_mean_free_path_along_worst_axis_1e-16_ohm_m2": 10.9}, "structure": {"cell": {"a": 2.892, "c": 6.649}, "sites": [["Ni", "1a", 0, 0, 0], ["Ag", "1b", 0, 0, 0.5], ["Al", "2h", 0.5, 0.5, 0.2104]], "relaxed_in": "r²SCAN", "starting_structure": "a calculated one from the Alexandria database"}, "ground_state": {"method": "r²SCAN", "program": "dft", "energy_above_hull_meV_per_atom": 76, "magnetic_order": "none"}, "notes_on_the_results": {"notes": ["The plasma frequency is 7.03 eV in the ab plane and 7.47 along c, with a root mean square of 7.18. On their own k-mesh, these sums have 0.23 states per eV and atom at the Fermi level.", "The resistivity times λ is 10.5 × 10⁻¹⁶ Ω m² in the ab plane and 10.9 along c, with a harmonic mean of 10.6."]}, "run_times": {"this_property": ["r²SCAN single point with band energies, 3 runs (4 atoms, 768 k-points): from 7 s (bands at 135 k-points) to 9 s (bands at 320 k-points) on 4 vCPUs (AMD EPYC), summing to 24 s.", "BoltzTraP2, band interpolation and Boltzmann transport, 2 runs (4 atoms, 2 bands): 8 s (135 irreducible k-points) and 9 s (324 irreducible k-points) on 4 vCPUs (AMD EPYC).", "Together these used 2.7 vCPU-minutes."]}}